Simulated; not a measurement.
{"formula": "V11Ir", "space_group": "Immm", "property": "relaxed structure and formation energy", "method": {"name": "r²SCAN", "program": "dft", "known_error": "On alloys and other crystals with few anions or none in our tests, it missed measured formation enthalpies by 0.05 eV per atom and volumes by 1.5% on average. Its competing phases and elements may have used one too. Put on one zero, their energies agreed within 0.13 meV per atom in nine of ten, but about one magnetic run in fifty ended in another state."}, "notes": ["A learned potential took the relaxation's first steps, and DFT finished it. No distortion of lower symmetry was looked for, except any that an order of spins or orbitals brings, so the crystal may be unstable against one.", "The values with spin–orbit coupling rest on a further run, with no atom moved. All the others leave it out.", "The hull is built from a list of measured and predicted phases of these elements, in the same method. Most of those were relaxed by a learned potential and then loosely by DFT, which in a few left the potential's cell as it was.", "In our tests the cohesive energies of 22 transition metals missed by 0.4 eV per atom on average, and a compound carries its elements' errors in proportion.", "The states at the Fermi level are averaged over about 0.1 eV.", "A label such as V1 counts that element's sites, in the structure's order.", "The formation energy is relative to bcc V and fcc Ir.", "Our list of phases has no other structure of this formula, so none was compared."], "values": {"formation_energy_eV_per_atom": -0.209, "energy_above_hull_meV_per_atom": 0, "cohesive_energy_eV_per_atom": 5.09, "band_gap_eV": 0.0, "states_at_fermi_level_per_eV_per_atom": 1.16, "unenhanced_sommerfeld_coefficient_mJ_per_K2_per_mol_of_atoms": 2.72, "density_g_per_cm3": 7.88, "volume_Å3_per_atom": 13.22, "magnetic_order": "none", "formation_energy_with_spin_orbit_eV_per_atom": -0.212, "band_gap_with_spin_orbit_eV": 0.0, "states_at_fermi_level_with_spin_orbit_per_eV_per_atom": 1.16, "dimensions_of_bonding": 3, "is_polar": false, "nearest_neighbours_Å": {"V–V": 2.52, "V–Ir": 2.59}, "neighbours": {"V1": "12 V (8 at 2.58 and 4 at 2.97 Å) and 2 Ir at 2.98 Å", "V2": "12 V (6 at 2.54 to 2.60 and 6 at 2.93 to 3.03 Å) and 2 Ir at 2.61 Å", "V3": "12 V (8 at 2.52 to 2.60 and 4 at 2.97 to 2.98 Å) and 2 Ir at 2.99 Å", "V4": "14 V (8 at 2.54 to 2.59 and 6 at 2.97 to 2.98 Å)", "V5": "13 V (7 at 2.52 to 2.60 and 6 at 2.95 to 3.01 Å) and 1 Ir at 2.59 Å", "Ir": "14 V (8 at 2.59 to 2.61 and 6 at 2.98 to 2.99 Å)"}, "lowest_mixture_of_other_formulas": [{"formula": "V9Ir", "space_group": "C2/m", "share_of_atoms": 0.833, "formation_energy_eV_per_atom": -0.249, "structure_is_by_analogy": true}, {"formula": "V", "share_of_atoms": 0.167}], "energy_above_that_mixture_meV_per_atom": -2}, "structure": {"cell": {"a": 4.243, "b": 5.963, "c": 12.542}, "sites": [["V", "2a", 0, 0, 0], ["V", "4h", 0, 0.2542, 0.5], ["V", "4i", 0, 0, 0.3315], ["V", "4j", 0.5, 0, 0.1653], ["V", "8l", 0, 0.2477, 0.1682], ["Ir", "2d", 0.5, 0, 0.5]], "relaxed_in": "r²SCAN", "before_relaxation": {"source": "a guess, made by putting other elements into another crystal's structure, and relaxing or resizing it with learned potentials", "space_group": "Immm", "cell": {"a": 4.218, "b": 5.959, "c": 12.626}, "sites": [["V", "2a", 0, 0, 0], ["V", "4h", 0, 0.2548, 0.5], ["V", "4i", 0, 0, 0.3322], ["V", "4j", 0.5, 0, 0.1659], ["V", "8l", 0, 0.2475, 0.1683], ["Ir", "2d", 0.5, 0, 0.5]]}}, "notes_on_the_results": {"notes": ["The relaxed crystal is itself among the listed phases, one built by analogy with a form of V₆Mo₅Ir.", "No lower state came from starting with parallel or opposed spins."]}, "run_times": {"relaxation_and_ground_state": ["The learned potential PET-OMat, first guess at the structure, which DFT may not use (12 atoms): 9 s on 4 vCPUs (AMD EPYC).", "r²SCAN single point, 17 runs (12 atoms): from 9 s (192 k-points, light settings) to 42 s (192 k-points, spin-polarised, light settings) on 4 vCPUs (AMD EPYC), summing to 7.1 min.", "r²SCAN single point, 4 runs (spin-polarised, light settings): from 22 s (12 atoms, 192 k-points) to 31 s (24 atoms, 96 k-points) on 16 vCPUs (AMD EPYC), summing to 1.7 min.", "r²SCAN relaxation, 2 runs (12 atoms): 8 s (243 k-points, 6 steps) and 16 s (540 k-points, 5 steps) on 16 vCPUs (AMD EPYC).", "r²SCAN single point with band energies (12 atoms, 320 k-points, bands at 233 k-points): 12 s on 16 vCPUs (AMD EPYC).", "r²SCAN single point with density of states (12 atoms, 135 k-points, 1,080-point k-mesh for the density of states): 10 s on 16 vCPUs (AMD EPYC).", "r²SCAN+SOC single point with density of states (12 atoms, 135 k-points, 1,080-point k-mesh for the density of states): 35 s on 16 vCPUs (AMD EPYC).", "Together these used 78 vCPU-minutes."]}}